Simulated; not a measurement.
{"formula": "Gd2WO6", "space_group": "P2/c", "property": "electric field gradients and quadrupole couplings", "method": {"name": "r²SCAN", "program": "dft", "known_error": "In our tests on 74 crystals, none a known magnet or with a U, 83 quadrupole couplings lay typically 10% from the measured ones, but small ones can be far off, and in four salts with nearly degenerate d orbitals Fe's Mössbauer splittings were mostly 1.6 to 3 times too large."}, "notes": ["The gradients are for atoms at rest. Vzz is the tensor's principal value of largest size. A coupling is the size of eQVzz/h, for the isotope's tabulated quadrupole moment Q (Stone, IAEA, INDC(NDS)-0833, 2021). A site's number counts its element's sites in the structure's order.", "Spin–orbit coupling is left out, which can move the gradients at and beside Gd and W. In our tests it moved some heavy elements' by next to nothing, and Bi's in Bi₂Se₃ by over half.", "The gradient at Gd1, Gd2 and Gd3 is less sure than the known error says: in our tests on three metals, Gd's was 0.4 to 1.6 times the measured one.", "We haven't compared a gradient at W with measurement, so the known error doesn't cover it.", "The gradients are those of the magnetic state, whose order, uneven filling of the orbitals or slight distortion can give a site a gradient or an asymmetry that the structure's symmetry forbids. Where it makes a site's atoms differ, the largest is given. An NQR line leaves out the hyperfine field of that order, which would split it.", "The remaining notes are on the crystal's structure and ground state.", "In a wide-gap oxide of Ti, V, Nb, Ta, Mo or W, the gap in r²SCAN is typically 0 to 15% below the measured edge of absorption, by our tests.", "r²SCAN can choose the wrong magnetic order, or give one to a crystal that really has none."], "caution": "Some of these results are doubtful; see the notes after them.", "structure": {"cell": {"a": 7.702, "b": 5.405, "c": 11.492, "beta": 104.12}, "sites": [["Gd", "2e", 0, 0.1825, 0.25], ["Gd", "2f", 0.5, 0.2363, 0.25], ["Gd", "4g", 0.2991, 0.3085, 0.9229], ["W", "4g", 0.2208, 0.248, 0.6128], ["O", "4g", 0.0069, 0.1414, 0.889], ["O", "4g", 0.1362, 0.3483, 0.4544], ["O", "4g", 0.2092, 0.4909, 0.2266], ["O", "4g", 0.2826, 0.0378, 0.7691], ["O", "4g", 0.3527, 0.0142, 0.0703], ["O", "4g", 0.4354, 0.4624, 0.6038]], "relaxed_in": "r²SCAN", "starting_structure": "a guess, made by putting other elements into another crystal's structure, and relaxing or resizing it with learned potentials"}, "values": {"sites": {"Gd1": {"Vzz_1e21_V_per_m2": 7.65, "asymmetry": 0.99, "isotope": "155Gd", "quadrupole_coupling_size_MHz": 235, "highest_NQR_line_MHz": 135}, "Gd2": {"Vzz_1e21_V_per_m2": 14.8, "asymmetry": 0.7, "isotope": "155Gd", "quadrupole_coupling_size_MHz": 455, "highest_NQR_line_MHz": 246}, "Gd3": {"Vzz_1e21_V_per_m2": -8.52, "asymmetry": 0.92, "isotope": "155Gd", "quadrupole_coupling_size_MHz": 262, "highest_NQR_line_MHz": 148}, "W": {"Vzz_1e21_V_per_m2": -27.3, "asymmetry": 0.37}, "O1": {"Vzz_1e21_V_per_m2": -2.67, "asymmetry": 0.48, "Vzz_axis": "at 78° to its shortest bond (to W)", "isotope": "17O", "quadrupole_coupling_size_MHz": 1.65, "highest_NQR_line_MHz": 0.476}, "O2": {"Vzz_1e21_V_per_m2": -3.14, "asymmetry": 0.39, "Vzz_axis": "at 79° to its shortest bond (to W)", "isotope": "17O", "quadrupole_coupling_size_MHz": 1.94, "highest_NQR_line_MHz": 0.567}, "O3": {"Vzz_1e21_V_per_m2": 3.87, "asymmetry": 0.84, "Vzz_axis": "at 15° to its shortest bond (to W)", "isotope": "17O", "quadrupole_coupling_size_MHz": 2.39, "highest_NQR_line_MHz": 0.65}, "O4": {"Vzz_1e21_V_per_m2": -3.79, "asymmetry": 0.74, "Vzz_axis": "at 88° to its shortest bond (to W)", "isotope": "17O", "quadrupole_coupling_size_MHz": 2.35, "highest_NQR_line_MHz": 0.648}, "O5": {"Vzz_1e21_V_per_m2": 3.59, "asymmetry": 0.92, "Vzz_axis": "at 18° to its shortest bond (to W)", "isotope": "17O", "quadrupole_coupling_size_MHz": 2.22, "highest_NQR_line_MHz": 0.596}, "O6": {"Vzz_1e21_V_per_m2": -3.95, "asymmetry": 0.68, "Vzz_axis": "at 89° to its shortest bond (to W)", "isotope": "17O", "quadrupole_coupling_size_MHz": 2.44, "highest_NQR_line_MHz": 0.681}}}, "ground_state": {"method": "r²SCAN", "program": "dft", "energy_above_hull_meV_per_atom": 0, "magnetic_order": "antiferromagnetic", "kind_of_order_is_decided_in_this_method": false}, "notes_on_the_results": {"notes": ["By Löwdin's projections, O3's p orbital along the axis of Vzz holds 1.58 electrons, and the two across it 1.69 each on average; O4's p orbital along the axis of Vzz holds 1.70 electrons, and the two across it 1.64 each on average; O6's p orbital along the axis of Vzz holds 1.71 electrons, and the two across it 1.64 each on average. These counts move charge from anions to cations, so they compare only between sites with like neighbours, and to about 0.03 electron. In our tests an imbalance of under 0.2 electron followed the gradient poorly.", "Where the asymmetry is near 1, Vzz's sign and axis say little.", "The remaining notes are on the crystal's structure and ground state.", "The magnetic order is undecided, since the lowest states are too close to rank with confidence."]}, "run_times": {"this_property": ["r²SCAN single point with electric field gradients (36 atoms, 105 k-points, spin-polarised): 3.4 min on 16 vCPUs (AMD EPYC).", "r²SCAN single point (36 atoms, 105 k-points, spin-polarised): 4.1 min on 16 vCPUs (AMD EPYC).", "Together these used 2.0 vCPU-hours."]}}